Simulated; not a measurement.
{"formula": "Sc3Ir3Ge2B", "space_group": "P-62m", "property": "orbital make-up of the electronic states", "method": {"name": "r²SCAN, with Löwdin's projections of the states", "program": "our DFT code", "known_error": "In our tests on 61 crystals, our DFT code and VASP agreed within 0.05 eV on a centre and 1 point on a share nine times in ten, but another choice of orbitals often changes a share by 10 to 60% of itself, and typically moves a centre by 0.1 eV, or by 0.3 for an early metal's d and 0.7 for a metal's p."}, "notes": ["Our DFT code projects the states on free atoms' orbitals, made orthogonal by Löwdin's method, and our own script averages over energy, so counts and shares are approximate.", "A shell's centre is the mean energy of the middle 80% of its filled states, over all its element's atoms, and its marks are the means around their 10% and 90% points. Its count includes its share of the bonds, so a formally empty shell has one too.", "Energies are from the Fermi level, and states are counted down to −12 eV, or −17 for Sc 3d, Ge 4s, Ge 4p and B 2p. A shell may have gaps between its marks, so its centre is a mean and needn't be a level. Weight in a distant band can pull a mark far out, and the centre too.", "Densities of states are of both spins, and are converged to about 5%, except beside narrow peaks and in dips. Those at the Fermi level are averaged over about 0.1 eV, so beside a steep edge they take in its tail.", "The rest of the states lies in shells that aren't named, such as most elements' outer s, or in no orbital, as between the atoms. Most metals' empty p shells aren't projected on, so their neighbours' counts and shares take in part of that weight.", "The d shell of Sc is wide enough to take in part of the neighbours' states, so its weight in the filled states and at the Fermi level can be too high.", "These states are calculated without spin–orbit coupling, which would split Ir 5d."], "structure": {"cell": {"a": 6.654, "c": 3.546}, "sites": [["Sc", "3f", 0.3901, 0, 0], ["Ir", "3g", 0.767, 0, 0.5], ["Ge", "2d", "1/3", "2/3", 0.5], ["B", "1a", 0, 0, 0]], "relaxed_in": "r²SCAN", "starting_structure": "a calculated one, made by putting other elements into a structure from the Materials Project or the Crystallography Open Database and relaxing it with the learned potential PET-OMat"}, "values": {"filled_shells": {"Sc 3d": {"electrons_per_atom": 1.9, "centre_eV": -2.77, "lower_mark_eV": -7.1, "upper_mark_eV": -0.6}, "Ir 5d": {"electrons_per_atom": 7.9, "centre_eV": -3.43, "lower_mark_eV": -5.9, "upper_mark_eV": -1.5}, "Ge 4s": {"electrons_per_atom": 1.4, "centre_eV": -9.51, "lower_mark_eV": -10.6, "upper_mark_eV": -5.6}, "Ge 4p": {"electrons_per_atom": 3.2, "centre_eV": -3.38, "lower_mark_eV": -5.8, "upper_mark_eV": -1.0}, "B 2p": {"electrons_per_atom": 2.6, "centre_eV": -4.64, "lower_mark_eV": -6.8, "upper_mark_eV": -1.5}}, "states_at_the_fermi_level_per_eV_per_atom": 0.3, "mean_states_per_eV_per_atom_in_ranges_from_the_fermi_level": {"−1.5 to 0 eV": 0.44, "−0.3 to 0 eV": 0.31, "0 to 0.3 eV": 0.28, "0 to 1.5 eV": 0.49}, "shares_at_the_fermi_level_percent": {"Sc 3d": 40, "Ir 5d": 32, "Ge 4p": 13, "B 2p": 6, "Ge 4s": 1, "the rest": 9}, "states_at_the_fermi_level_per_eV_per_atom_of_its_element": {"Sc 3d": 0.37, "Ir 5d": 0.29, "Ge 4s": 0.008, "Ge 4p": 0.18, "B 2p": 0.16}}, "ground_state": {"method": "r²SCAN", "program": "our DFT code", "energy_above_hull_meV_per_atom": 34, "magnetic_order": "none"}, "notes_on_the_results": {"notes": ["Within 1.5 eV of the Fermi level the density of states, per eV and atom and averaged over about 0.1 eV, is highest (0.90) at +1.15 eV. It stays above half of that from +0.68 to +1.38 eV. Within 1.5 eV of the Fermi level it is lowest (0.20) at +0.45 eV."]}, "run_times": {"this_property": ["Our DFT code, r²SCAN single point with density of states (9 atoms, 360 k-points, 2,736-point k-mesh for the density of states): 27 s on 16 vCPUs (AMD EPYC)."]}}